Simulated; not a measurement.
{"material": "amorphous Ba₀.₅Ge₀.₅O₁.₀₉N₀.₂₇ on GaN", "family": "amorphous insulators on GaN and silicon carbide", "design": {"channel": "GaN", "host": "Ba", "guest": "Ge", "share": 0.5, "nitrogen": 0.2}, "what": "one periodic stack of amorphous Ba₀.₅Ge₀.₅O₁.₀₉N₀.₂₇ and GaN(0001), with two interfaces", "formula": "Ba23Ga120Ge23H18N134O57", "method": "Quenched from the melt with the learned potential PET-MAD, and partly relaxed in r²SCAN with the channel's inner planes held. The barriers use this stack's line-up, HSE06 edges for the channel, and dielectric-dependent PBE0 edges for the vibrating glass. The channel is two mirrored halves, whose backs are capped with hydrogen and face each other across a gap.", "check_against_measurements": {"summary": "Barriers for holes were compared with 18 photoemission values from three groups, mostly of simple oxides on GaN. A change of insulator within one group's values was 0.63 eV off, against 1.03 eV for predicting no change, but among the metal oxides alone it was hardly better than predicting no change. Barriers for electrons failed the same check (1.6 eV off, no better than no change), and oxynitrides, the interface's own dipole and the other properties are unchecked.", "properties": {"barrier for holes": {"bar": "missed, with an error in a change of 0.63 eV, where 0.5 was allowed and predicting no change gives 1.03", "least_change_taken_as_resolved": "0.65 eV"}}, "failed": {"barrier for electrons": "an error in a change of 1.63 eV, against a bar of 0.50 and 1.60 for predicting no change"}}, "known_limit": "Against 12 measured cases on GaN and SiC, ten of this method's conduction edges were within about 0.8 eV, as often high as low. MgO's was about 3 eV too low, and that of an oxide of Al and Ti 1.5 eV too high. So a change in the barrier for electrons between insulators was no better than predicting none.", "caveats": ["By our own rule, a cell is partly crystallised if its cations' strongest Bragg peak is over half a perfect crystal's. Glassy ones have 0.15 to 0.4 of it, and some lie between.", "The hybrid's gaps of these glasses can miss those of real films by about 2 eV either way. Silica's is 9.9 eV against a measured 8.9 (Afanas'ev and Stesmans, 2000), and MgO's barriers on GaN are 2.3 eV for holes and 0.1 for electrons, against a measured 1.2 and 2.8 (Supardan and colleagues, 2019)."], "quench_ps": 13.8, "partly_crystallised": false, "strongest_bragg_peak_of_the_cations": 0.195, "barriers_ev": {"electrons": null, "holes": null}, "r2scan_gap_at_one_k_point_ev": 0.019, "largest_force_left_ev_angstrom": 1.558, "structure_from_learned_potential": {"lattice_angstrom": [[9.567, 5.524, 0.0], [-9.567, 5.524, 0.0], [0.0, 0.0, 51.435]], "sites_fractional": [["Ga", 0.0078, 0.5042, 0.5446], ["Ga", 0.1727, 0.8376, 0.543], ["Ga", 0.003, 0.0022, 0.5364], ["Ga", 0.1702, 0.3353, 0.5448], ["Ga", 0.3412, 0.6703, 0.5425], ["Ga", 0.3336, 0.1664, 0.5442], ["Ga", 0.5011, 0.4978, 0.5457], ["Ga", 0.6726, 0.8355, 0.5501], ["Ga", 0.4999, 0.0005, 0.5444], ["Ga", 0.6655, 0.3294, 0.5466], ["Ga", 0.8398, 0.6662, 0.5478], ["Ga", 0.8353, 0.173, 0.5461], ["N", 0.171, 0.6703, 0.532], ["N", 0.3349, 0.0022, 0.5315], ["N", 0.169, 0.1705, 0.5314], ["N", 0.3373, 0.4999, 0.5319], ["N", 0.51, 0.8378, 0.5334], ["N", 0.5027, 0.3321, 0.5329], ["N", 0.6727, 0.6681, 0.5357], ["N", 0.8355, 0.0043, 0.534], ["N", 0.6683, 0.1666, 0.5331], ["N", 0.8362, 0.4989, 0.5345], ["N", 0.0012, 0.8326, 0.5329], ["N", 0.0036, 0.3364, 0.5332], ["Ga", 0.1672, 0.6666, 0.4941], ["Ga", 0.3341, 0.0007, 0.494], ["Ga", 0.1695, 0.1698, 0.4933], ["Ga", 0.3343, 0.4998, 0.4944], ["Ga", 0.5022, 0.8344, 0.4952], ["Ga", 0.5011, 0.3337, 0.495], ["Ga", 0.6674, 0.6672, 0.4963], ["Ga", 0.8299, 0.0001, 0.4946], ["Ga", 0.6667, 0.1671, 0.495], ["Ga", 0.8331, 0.4993, 0.4955], ["Ga", 0.9995, 0.8303, 0.4938], ["Ga", 0.0005, 0.3336, 0.4949], ["N", 0.0, 0.5, 0.4826], ["N", 0.1667, 0.8333, 0.4826], ["N", 0.0, 0.0, 0.4826], ["N", 0.1667, 0.3333, 0.4826], ["N", 0.3333, 0.6667, 0.4826], ["N", 0.3333, 0.1667, 0.4826], ["N", 0.5, 0.5, 0.4826], ["N", 0.6667, 0.8333, 0.4826], ["N", 0.5, 0.0, 0.4826], ["N", 0.6667, 0.3333, 0.4826], ["N", 0.8333, 0.6667, 0.4826], ["N", 0.8333, 0.1667, 0.4826], ["Ga", 0.0, 0.5, 0.4445], ["Ga", 0.1667, 0.8333, 0.4445], ["Ga", 0.0, 0.0, 0.4445], ["Ga", 0.1667, 0.3333, 0.4445], ["Ga", 0.3333, 0.6667, 0.4445], ["Ga", 0.3333, 0.1667, 0.4445], ["Ga", 0.5, 0.5, 0.4445], ["Ga", 0.6667, 0.8333, 0.4445], ["Ga", 0.5, 0.0, 0.4445], ["Ga", 0.6667, 0.3333, 0.4445], ["Ga", 0.8333, 0.6667, 0.4445], ["Ga", 0.8333, 0.1667, 0.4445], ["N", 0.1667, 0.6667, 0.4321], ["N", 0.3333, 1.0, 0.4321], ["N", 0.1667, 0.1667, 0.4321], ["N", 0.3333, 0.5, 0.4321], ["N", 0.5, 0.8333, 0.4321], ["N", 0.5, 0.3333, 0.4321], ["N", 0.6667, 0.6667, 0.4321], ["N", 0.8333, 1.0, 0.4321], ["N", 0.6667, 0.1667, 0.4321], ["N", 0.8333, 0.5, 0.4321], ["N", 0.0, 0.8333, 0.4321], ["N", 1.0, 0.3333, 0.4321], ["Ga", 0.1667, 0.6667, 0.394], ["Ga", 0.3333, 1.0, 0.394], ["Ga", 0.1667, 0.1667, 0.394], ["Ga", 0.3333, 0.5, 0.394], ["Ga", 0.5, 0.8333, 0.394], ["Ga", 0.5, 0.3333, 0.394], ["Ga", 0.6667, 0.6667, 0.394], ["Ga", 0.8333, 1.0, 0.394], ["Ga", 0.6667, 0.1667, 0.394], ["Ga", 0.8333, 0.5, 0.394], ["Ga", 0.0, 0.8333, 0.394], ["Ga", 1.0, 0.3333, 0.394], ["N", 0.0, 0.5, 0.3816], ["N", 0.1667, 0.8333, 0.3816], ["N", 0.0, 0.0, 0.3816], ["N", 0.1667, 0.3333, 0.3816], ["N", 0.3333, 0.6667, 0.3816], ["N", 0.3333, 0.1667, 0.3816], ["N", 0.5, 0.5, 0.3816], ["N", 0.6667, 0.8333, 0.3816], ["N", 0.5, 0.0, 0.3816], ["N", 0.6667, 0.3333, 0.3816], ["N", 0.8333, 0.6667, 0.3816], ["N", 0.8333, 0.1667, 0.3816], ["Ga", 0.0, 0.5, 0.3435], ["Ga", 0.1667, 0.8333, 0.3435], ["Ga", 0.0, 0.0, 0.3435], ["Ga", 0.1667, 0.3333, 0.3435], ["Ga", 0.3333, 0.6667, 0.3435], ["Ga", 0.3333, 0.1667, 0.3435], ["Ga", 0.5, 0.5, 0.3435], ["Ga", 0.6667, 0.8333, 0.3435], ["Ga", 0.5, 0.0, 0.3435], ["Ga", 0.6667, 0.3333, 0.3435], ["Ga", 0.8333, 0.6667, 0.3435], ["Ga", 0.8333, 0.1667, 0.3435], ["N", 0.1667, 0.6667, 0.3311], ["N", 0.3333, 1.0, 0.3311], ["N", 0.1667, 0.1667, 0.3311], ["N", 0.3333, 0.5, 0.3311], ["N", 0.5, 0.8333, 0.3311], ["N", 0.5, 0.3333, 0.3311], ["N", 0.6667, 0.6667, 0.3311], ["N", 0.8333, 1.0, 0.3311], ["N", 0.6667, 0.1667, 0.3311], ["N", 0.8333, 0.5, 0.3311], ["N", 0.0, 0.8333, 0.3311], ["N", 1.0, 0.3333, 0.3311], ["H", 0.3333, 1.0, 0.3112], ["H", 0.1667, 0.1667, 0.3112], ["H", 0.3333, 0.5, 0.3112], ["H", 0.5, 0.8333, 0.3112], ["H", 0.6667, 0.6667, 0.3112], ["H", 0.6667, 0.1667, 0.3112], ["H", 0.8333, 0.5, 0.3112], ["H", 0.0, 0.8333, 0.3112], ["H", 1.0, 0.3333, 0.3112], ["Ga", 0.0011, 0.5007, 0.0069], ["Ga", 0.1631, 0.831, 0.9993], ["Ga", 0.9983, 0.9985, 0.9999], ["Ga", 0.1684, 0.3356, 0.0017], ["Ga", 0.3323, 0.6637, 0.9958], ["Ga", 0.3324, 0.1652, 0.0067], ["Ga", 0.492, 0.498, 0.9997], ["Ga", 0.6634, 0.8313, 0.0068], ["Ga", 0.5035, 0.9991, 0.9986], ["Ga", 0.6657, 0.3289, 0.0004], ["Ga", 0.8315, 0.6664, 0.9999], ["Ga", 0.8332, 0.1673, 0.0014], ["N", 0.1692, 0.6689, 0.0116], ["N", 0.3338, 0.9966, 0.0107], ["N", 0.1637, 0.1641, 0.0124], ["N", 0.3322, 0.5024, 0.0131], ["N", 0.4951, 0.8307, 0.0117], ["N", 0.5008, 0.3344, 0.0118], ["N", 0.6634, 0.6624, 0.0117], ["N", 0.8333, 0.9996, 0.0122], ["N", 0.6654, 0.1646, 0.0129], ["N", 0.8308, 0.4992, 0.0116], ["N", 0.9979, 0.8324, 0.0122], ["N", 0.9995, 0.3322, 0.0131], ["Ga", 0.1696, 0.6687, 0.0509], ["Ga", 0.3337, 0.9979, 0.051], ["Ga", 0.165, 0.1664, 0.0516], ["Ga", 0.3337, 0.5015, 0.0507], ["Ga", 0.4971, 0.8325, 0.0509], ["Ga", 0.5016, 0.3352, 0.0514], ["Ga", 0.6662, 0.6646, 0.0514], ["Ga", 0.8347, 0.0011, 0.0516], ["Ga", 0.6661, 0.166, 0.051], ["Ga", 0.8319, 0.5, 0.0514], ["Ga", 0.0001, 0.8333, 0.0507], ["Ga", 0.0001, 0.3321, 0.0519], ["N", 0.0, 0.5, 0.0629], ["N", 0.1667, 0.8333, 0.0629], ["N", 0.0, 0.0, 0.0629], ["N", 0.1667, 0.3333, 0.0629], ["N", 0.3333, 0.6667, 0.0629], ["N", 0.3333, 0.1667, 0.0629], ["N", 0.5, 0.5, 0.0629], ["N", 0.6667, 0.8333, 0.0629], ["N", 0.5, 0.0, 0.0629], ["N", 0.6667, 0.3333, 0.0629], ["N", 0.8333, 0.6667, 0.0629], ["N", 0.8333, 0.1667, 0.0629], ["Ga", 0.0, 0.5, 0.101], ["Ga", 0.1667, 0.8333, 0.101], ["Ga", 0.0, 0.0, 0.101], ["Ga", 0.1667, 0.3333, 0.101], ["Ga", 0.3333, 0.6667, 0.101], ["Ga", 0.3333, 0.1667, 0.101], ["Ga", 0.5, 0.5, 0.101], ["Ga", 0.6667, 0.8333, 0.101], ["Ga", 0.5, 0.0, 0.101], ["Ga", 0.6667, 0.3333, 0.101], ["Ga", 0.8333, 0.6667, 0.101], ["Ga", 0.8333, 0.1667, 0.101], ["N", 0.1667, 0.6667, 0.1134], ["N", 0.3333, 1.0, 0.1134], ["N", 0.1667, 0.1667, 0.1134], ["N", 0.3333, 0.5, 0.1134], ["N", 0.5, 0.8333, 0.1134], ["N", 0.5, 0.3333, 0.1134], ["N", 0.6667, 0.6667, 0.1134], ["N", 0.8333, 1.0, 0.1134], ["N", 0.6667, 0.1667, 0.1134], ["N", 0.8333, 0.5, 0.1134], ["N", 0.0, 0.8333, 0.1134], ["N", 1.0, 0.3333, 0.1134], ["Ga", 0.1667, 0.6667, 0.1515], ["Ga", 0.3333, 1.0, 0.1515], ["Ga", 0.1667, 0.1667, 0.1515], ["Ga", 0.3333, 0.5, 0.1515], ["Ga", 0.5, 0.8333, 0.1515], ["Ga", 0.5, 0.3333, 0.1515], ["Ga", 0.6667, 0.6667, 0.1515], ["Ga", 0.8333, 1.0, 0.1515], ["Ga", 0.6667, 0.1667, 0.1515], ["Ga", 0.8333, 0.5, 0.1515], ["Ga", 0.0, 0.8333, 0.1515], ["Ga", 1.0, 0.3333, 0.1515], ["N", 0.0, 0.5, 0.1639], ["N", 0.1667, 0.8333, 0.1639], ["N", 0.0, 0.0, 0.1639], ["N", 0.1667, 0.3333, 0.1639], ["N", 0.3333, 0.6667, 0.1639], ["N", 0.3333, 0.1667, 0.1639], ["N", 0.5, 0.5, 0.1639], ["N", 0.6667, 0.8333, 0.1639], ["N", 0.5, 0.0, 0.1639], ["N", 0.6667, 0.3333, 0.1639], ["N", 0.8333, 0.6667, 0.1639], ["N", 0.8333, 0.1667, 0.1639], ["Ga", 0.0, 0.5, 0.202], ["Ga", 0.1667, 0.8333, 0.202], ["Ga", 0.0, 0.0, 0.202], ["Ga", 0.1667, 0.3333, 0.202], ["Ga", 0.3333, 0.6667, 0.202], ["Ga", 0.3333, 0.1667, 0.202], ["Ga", 0.5, 0.5, 0.202], ["Ga", 0.6667, 0.8333, 0.202], ["Ga", 0.5, 0.0, 0.202], ["Ga", 0.6667, 0.3333, 0.202], ["Ga", 0.8333, 0.6667, 0.202], ["Ga", 0.8333, 0.1667, 0.202], ["N", 0.1667, 0.6667, 0.2144], ["N", 0.3333, 1.0, 0.2144], ["N", 0.1667, 0.1667, 0.2144], ["N", 0.3333, 0.5, 0.2144], ["N", 0.5, 0.8333, 0.2144], ["N", 0.5, 0.3333, 0.2144], ["N", 0.6667, 0.6667, 0.2144], ["N", 0.8333, 1.0, 0.2144], ["N", 0.6667, 0.1667, 0.2144], ["N", 0.8333, 0.5, 0.2144], ["N", 0.0, 0.8333, 0.2144], ["N", 1.0, 0.3333, 0.2144], ["H", 0.3333, 1.0, 0.2343], ["H", 0.1667, 0.1667, 0.2343], ["H", 0.3333, 0.5, 0.2343], ["H", 0.5, 0.8333, 0.2343], ["H", 0.6667, 0.6667, 0.2343], ["H", 0.6667, 0.1667, 0.2343], ["H", 0.8333, 0.5, 0.2343], ["H", 0.0, 0.8333, 0.2343], ["H", 1.0, 0.3333, 0.2343], ["O", 0.2266, 0.8501, 0.8781], ["Ge", 0.3284, 0.314, 0.595], ["Ge", 0.2664, 0.4841, 0.7266], ["Ge", 0.8713, 0.7122, 0.8945], ["Ge", 0.0431, 0.6867, 0.5978], ["O", 0.4653, 0.998, 0.5795], ["O", 0.5461, 0.3728, 0.6795], ["O", 0.8671, 0.5529, 0.9007], ["Ge", 0.013, 0.0937, 0.8023], ["O", 0.6436, 0.6255, 0.7066], ["O", 0.061, 0.5398, 0.5822], ["Ba", 0.4547, 0.113, 0.669], ["O", 0.7111, 0.1722, 0.9187], ["O", 0.8819, 0.4255, 0.8239], ["Ge", 0.708, 0.8074, 0.8111], ["Ba", 0.0291, 0.476, 0.6589], ["Ba", 0.7687, 0.32, 0.8771], ["N", 0.2919, 0.1449, 0.5805], ["O", 0.1728, 0.3649, 0.7533], ["Ge", 0.9874, 0.8312, 0.9523], ["O", 0.2245, 0.59, 0.7873], ["O", 0.835, 0.6799, 0.9631], ["O", 0.834, 0.1746, 0.9652], ["O", 0.7116, 0.6943, 0.904], ["N", 0.339, 0.3889, 0.7116], ["Ba", 0.78, 0.8197, 0.6714], ["O", 0.8866, 0.6666, 0.5836], ["O", 0.4685, 0.4851, 0.9637], ["O", 0.3988, 0.0456, 0.7241], ["O", 0.3997, 0.6427, 0.7433], ["N", 0.3615, 0.3283, 0.6288], ["Ge", 0.2082, 0.5109, 0.5925], ["O", 0.2618, 0.5503, 0.625], ["Ba", 0.661, 0.4959, 0.6192], ["O", 0.7021, 0.8924, 0.8408], ["N", 0.0967, 0.7014, 0.6297], ["O", 0.6048, 0.9514, 0.6649], ["O", 0.1746, 0.8475, 0.5801], ["Ge", 0.6823, 0.1685, 0.9519], ["Ge", 0.4913, 0.4906, 0.6905], ["Ba", 0.3759, 0.5867, 0.8538], ["O", 0.9276, 0.6703, 0.6743], ["Ge", 0.3293, 0.0153, 0.5945], ["Ba", 0.7676, 0.7781, 0.7453], ["Ba", 0.5669, 0.0187, 0.8111], ["N", 0.4722, 0.5901, 0.6631], ["N", 0.0325, 0.2801, 0.8008], ["O", 0.7867, 0.2409, 0.68], ["Ge", 0.0721, 0.8003, 0.6551], ["O", 0.1085, 0.4556, 0.8506], ["N", 0.5057, 0.1243, 0.8575], ["Ge", 0.9782, 0.3411, 0.8294], ["Ge", 0.3895, 0.7268, 0.7727], ["O", 0.6592, 0.3108, 0.5827], ["O", 0.1682, 0.5512, 0.712], ["Ba", 0.4976, 0.8398, 0.6147], ["N", 0.1803, 0.3402, 0.5824], ["N", 0.5366, 0.7326, 0.7913], ["O", 0.3493, 0.9982, 0.6265], ["O", 0.484, 0.4609, 0.581], ["Ba", 0.6292, 0.4713, 0.9314], ["Ge", 0.8694, 0.0352, 0.8532], ["Ba", 0.6376, 0.8735, 0.9167], ["Ge", 0.7505, 0.1132, 0.6562], ["N", 0.3273, 0.6511, 0.9594], ["O", 0.4173, 0.763, 0.8908], ["O", 0.8884, 0.0868, 0.6485], ["O", 0.2774, 0.4323, 0.9181], ["O", 0.8483, 0.4083, 0.622], ["N", 0.0207, 0.0572, 0.8361], ["Ge", 0.3999, 0.8862, 0.8691], ["Ba", 0.7756, 0.478, 0.7043], ["O", 0.0162, 0.9167, 0.6442], ["O", 0.8404, 0.1802, 0.8442], ["O", 0.3434, 0.6613, 0.5781], ["O", 0.9106, 0.9792, 0.7099], ["O", 0.1747, 0.3361, 0.9662], ["Ge", 0.324, 0.4514, 0.6454], ["Ba", 0.1483, 0.0293, 0.8771], ["O", 0.1197, 0.0915, 0.7787], ["O", 0.1357, 0.8245, 0.963], ["O", 0.0033, 0.8399, 0.9181], ["O", 0.5526, 0.4717, 0.7663], ["Ba", 0.1367, 0.7789, 0.7283], ["N", 0.6936, 0.6364, 0.8119], ["Ge", 0.1946, 0.4159, 0.7863], ["O", 0.9449, 0.7838, 0.8651], ["Ba", 0.9495, 0.0345, 0.6039], ["O", 0.8289, 0.9596, 0.792], ["O", 0.6723, 0.1297, 0.6261], ["O", 0.8841, 0.0387, 0.8869], ["Ba", 0.4356, 0.7838, 0.6966], ["O", 0.6051, 0.1751, 0.7662], ["Ba", 0.1246, 0.1304, 0.6772], ["Ge", 0.3157, 0.4888, 0.9504], ["Ge", 0.7632, 0.2643, 0.6021], ["O", 0.6138, 0.9709, 0.7307], ["O", 0.2083, 0.8768, 0.6786], ["Ba", 0.7713, 0.4585, 0.7807], ["O", 0.1681, 0.3569, 0.6625], ["N", 0.3803, 0.8816, 0.7694], ["O", 0.3607, 0.7998, 0.8374], ["O", 0.3484, 0.4337, 0.8025], ["Ba", 0.3469, 0.227, 0.7525], ["Ba", 0.0139, 0.1991, 0.9296], ["Ba", 0.1925, 0.7011, 0.9215], ["O", 0.893, 0.6327, 0.7453], ["Ba", 0.8676, 0.1553, 0.7266], ["O", 0.7031, 0.8593, 0.5848], ["Ba", 0.0816, 0.6919, 0.8366], ["Ge", 0.5039, 0.0207, 0.7471], ["N", 0.4534, 0.1841, 0.8673], ["Ge", 0.5303, 0.5582, 0.7923], ["O", 0.9889, 0.9839, 0.9629], ["O", 0.5377, 0.0107, 0.9626], ["O", 0.8465, 0.198, 0.5821], ["O", 0.669, 0.312, 0.9639]]}, "structure_after_r2scan": {"lattice_angstrom": [[9.567, 5.524, 0.0], [-9.567, 5.524, 0.0], [0.0, 0.0, 51.435]], "sites_fractional": [["Ga", 0.0058, 0.5034, 0.545], ["Ga", 0.1693, 0.8361, 0.5433], ["Ga", 0.0031, 0.0021, 0.5466], ["Ga", 0.1688, 0.3317, 0.5453], ["Ga", 0.3403, 0.6695, 0.5433], ["Ga", 0.3316, 0.1668, 0.5441], ["Ga", 0.5009, 0.4986, 0.5455], ["Ga", 0.6754, 0.8397, 0.5506], ["Ga", 0.4986, 0.9998, 0.5448], ["Ga", 0.6636, 0.3292, 0.5464], ["Ga", 0.8416, 0.6686, 0.5468], ["Ga", 0.8333, 0.1705, 0.5463], ["N", 0.1701, 0.669, 0.5325], ["N", 0.3336, 0.0012, 0.5318], ["N", 0.1675, 0.1687, 0.5318], ["N", 0.3359, 0.5, 0.5322], ["N", 0.5078, 0.8368, 0.5338], ["N", 0.5022, 0.3326, 0.5327], ["N", 0.6723, 0.669, 0.5357], ["N", 0.834, 0.0045, 0.5339], ["N", 0.6664, 0.1664, 0.5332], ["N", 0.8349, 0.4977, 0.5344], ["N", 0.0014, 0.8329, 0.5326], ["N", 0.0027, 0.3362, 0.5337], ["Ga", 0.167, 0.6669, 0.4945], ["Ga", 0.3336, 0.0005, 0.4944], ["Ga", 0.1662, 0.1668, 0.4946], ["Ga", 0.3335, 0.4992, 0.4948], ["Ga", 0.5026, 0.8344, 0.4956], ["Ga", 0.5004, 0.3332, 0.495], ["Ga", 0.6677, 0.668, 0.4964], ["Ga", 0.8327, 0.0001, 0.4959], ["Ga", 0.6669, 0.1667, 0.4953], ["Ga", 0.8331, 0.4997, 0.4956], ["Ga", 0.9995, 0.8336, 0.4949], ["Ga", 0.0002, 0.3332, 0.4953], ["N", 0.0, 0.5, 0.4826], ["N", 0.1667, 0.8333, 0.4826], ["N", 0.0, 0.0, 0.4826], ["N", 0.1667, 0.3333, 0.4826], ["N", 0.3333, 0.6667, 0.4826], ["N", 0.3333, 0.1667, 0.4826], ["N", 0.5, 0.5, 0.4826], ["N", 0.6667, 0.8333, 0.4826], ["N", 0.5, 0.0, 0.4826], ["N", 0.6667, 0.3333, 0.4826], ["N", 0.8333, 0.6667, 0.4826], ["N", 0.8333, 0.1667, 0.4826], ["Ga", 0.0, 0.5, 0.4445], ["Ga", 0.1667, 0.8333, 0.4445], ["Ga", 0.0, 0.0, 0.4445], ["Ga", 0.1667, 0.3333, 0.4445], ["Ga", 0.3333, 0.6667, 0.4445], ["Ga", 0.3333, 0.1667, 0.4445], ["Ga", 0.5, 0.5, 0.4445], ["Ga", 0.6667, 0.8333, 0.4445], ["Ga", 0.5, 0.0, 0.4445], ["Ga", 0.6667, 0.3333, 0.4445], ["Ga", 0.8333, 0.6667, 0.4445], ["Ga", 0.8333, 0.1667, 0.4445], ["N", 0.1667, 0.6667, 0.4321], ["N", 0.3333, 1.0, 0.4321], ["N", 0.1667, 0.1667, 0.4321], ["N", 0.3333, 0.5, 0.4321], ["N", 0.5, 0.8333, 0.4321], ["N", 0.5, 0.3333, 0.4321], ["N", 0.6667, 0.6667, 0.4321], ["N", 0.8333, 1.0, 0.4321], ["N", 0.6667, 0.1667, 0.4321], ["N", 0.8333, 0.5, 0.4321], ["N", 0.0, 0.8333, 0.4321], ["N", 1.0, 0.3333, 0.4321], ["Ga", 0.1667, 0.6667, 0.394], ["Ga", 0.3333, 1.0, 0.394], ["Ga", 0.1667, 0.1667, 0.394], ["Ga", 0.3333, 0.5, 0.394], ["Ga", 0.5, 0.8333, 0.394], ["Ga", 0.5, 0.3333, 0.394], ["Ga", 0.6667, 0.6667, 0.394], ["Ga", 0.8333, 1.0, 0.394], ["Ga", 0.6667, 0.1667, 0.394], ["Ga", 0.8333, 0.5, 0.394], ["Ga", 0.0, 0.8333, 0.394], ["Ga", 1.0, 0.3333, 0.394], ["N", 0.0, 0.5, 0.3816], ["N", 0.1667, 0.8333, 0.3816], ["N", 0.0, 0.0, 0.3816], ["N", 0.1667, 0.3333, 0.3816], ["N", 0.3333, 0.6667, 0.3816], ["N", 0.3333, 0.1667, 0.3816], ["N", 0.5, 0.5, 0.3816], ["N", 0.6667, 0.8333, 0.3816], ["N", 0.5, 0.0, 0.3816], ["N", 0.6667, 0.3333, 0.3816], ["N", 0.8333, 0.6667, 0.3816], ["N", 0.8333, 0.1667, 0.3816], ["Ga", 0.0, 0.5, 0.3435], ["Ga", 0.1667, 0.8333, 0.3435], ["Ga", 0.0, 0.0, 0.3435], ["Ga", 0.1667, 0.3333, 0.3435], ["Ga", 0.3333, 0.6667, 0.3435], ["Ga", 0.3333, 0.1667, 0.3435], ["Ga", 0.5, 0.5, 0.3435], ["Ga", 0.6667, 0.8333, 0.3435], ["Ga", 0.5, 0.0, 0.3435], ["Ga", 0.6667, 0.3333, 0.3435], ["Ga", 0.8333, 0.6667, 0.3435], ["Ga", 0.8333, 0.1667, 0.3435], ["N", 0.1667, 0.6667, 0.3311], ["N", 0.3333, 1.0, 0.3311], ["N", 0.1667, 0.1667, 0.3311], ["N", 0.3333, 0.5, 0.3311], ["N", 0.5, 0.8333, 0.3311], ["N", 0.5, 0.3333, 0.3311], ["N", 0.6667, 0.6667, 0.3311], ["N", 0.8333, 1.0, 0.3311], ["N", 0.6667, 0.1667, 0.3311], ["N", 0.8333, 0.5, 0.3311], ["N", 0.0, 0.8333, 0.3311], ["N", 1.0, 0.3333, 0.3311], ["H", 0.3333, 1.0, 0.3112], ["H", 0.1667, 0.1667, 0.3112], ["H", 0.3333, 0.5, 0.3112], ["H", 0.5, 0.8333, 0.3112], ["H", 0.6667, 0.6667, 0.3112], ["H", 0.6667, 0.1667, 0.3112], ["H", 0.8333, 0.5, 0.3112], ["H", 0.0, 0.8333, 0.3112], ["H", 1.0, 0.3333, 0.3112], ["Ga", 0.0012, 0.5004, 0.0045], ["Ga", 0.1624, 0.8321, 0.9996], ["Ga", 0.9946, 0.9982, 0.9999], ["Ga", 0.1672, 0.3332, 0.0012], ["Ga", 0.3333, 0.6661, 0.9969], ["Ga", 0.3323, 0.1656, 0.0022], ["Ga", 0.4935, 0.5008, 0.0001], ["Ga", 0.6623, 0.831, 0.9922], ["Ga", 0.5021, 0.9959, 0.9992], ["Ga", 0.6656, 0.3287, 0.0011], ["Ga", 0.8277, 0.6656, 0.0007], ["Ga", 0.8328, 0.1631, 0.0019], ["N", 0.1666, 0.6691, 0.012], ["N", 0.3327, 0.9976, 0.011], ["N", 0.1643, 0.1637, 0.0122], ["N", 0.3298, 0.4997, 0.0133], ["N", 0.4938, 0.8299, 0.0118], ["N", 0.4998, 0.3334, 0.0118], ["N", 0.6622, 0.661, 0.0121], ["N", 0.8335, 0.9994, 0.0127], ["N", 0.6654, 0.1642, 0.0133], ["N", 0.8318, 0.4988, 0.012], ["N", 0.9971, 0.8322, 0.0124], ["N", 0.9997, 0.3328, 0.013], ["Ga", 0.1694, 0.6688, 0.0505], ["Ga", 0.334, 0.9989, 0.0502], ["Ga", 0.1653, 0.166, 0.0507], ["Ga", 0.3336, 0.5014, 0.0506], ["Ga", 0.5001, 0.8324, 0.0493], ["Ga", 0.5003, 0.3348, 0.0505], ["Ga", 0.6654, 0.6673, 0.0497], ["Ga", 0.832, 0.9981, 0.0501], ["Ga", 0.6658, 0.1651, 0.0509], ["Ga", 0.8323, 0.5006, 0.0509], ["Ga", 0.9995, 0.8336, 0.0505], ["Ga", 0.9999, 0.3322, 0.0512], ["N", 0.0, 0.5, 0.0629], ["N", 0.1667, 0.8333, 0.0629], ["N", 0.0, 0.0, 0.0629], ["N", 0.1667, 0.3333, 0.0629], ["N", 0.3333, 0.6667, 0.0629], ["N", 0.3333, 0.1667, 0.0629], ["N", 0.5, 0.5, 0.0629], ["N", 0.6667, 0.8333, 0.0629], ["N", 0.5, 0.0, 0.0629], ["N", 0.6667, 0.3333, 0.0629], ["N", 0.8333, 0.6667, 0.0629], ["N", 0.8333, 0.1667, 0.0629], ["Ga", 0.0, 0.5, 0.101], ["Ga", 0.1667, 0.8333, 0.101], ["Ga", 0.0, 0.0, 0.101], ["Ga", 0.1667, 0.3333, 0.101], ["Ga", 0.3333, 0.6667, 0.101], ["Ga", 0.3333, 0.1667, 0.101], ["Ga", 0.5, 0.5, 0.101], ["Ga", 0.6667, 0.8333, 0.101], ["Ga", 0.5, 0.0, 0.101], ["Ga", 0.6667, 0.3333, 0.101], ["Ga", 0.8333, 0.6667, 0.101], ["Ga", 0.8333, 0.1667, 0.101], ["N", 0.1667, 0.6667, 0.1134], ["N", 0.3333, 1.0, 0.1134], ["N", 0.1667, 0.1667, 0.1134], ["N", 0.3333, 0.5, 0.1134], ["N", 0.5, 0.8333, 0.1134], ["N", 0.5, 0.3333, 0.1134], ["N", 0.6667, 0.6667, 0.1134], ["N", 0.8333, 1.0, 0.1134], ["N", 0.6667, 0.1667, 0.1134], ["N", 0.8333, 0.5, 0.1134], ["N", 0.0, 0.8333, 0.1134], ["N", 1.0, 0.3333, 0.1134], ["Ga", 0.1667, 0.6667, 0.1515], ["Ga", 0.3333, 1.0, 0.1515], ["Ga", 0.1667, 0.1667, 0.1515], ["Ga", 0.3333, 0.5, 0.1515], ["Ga", 0.5, 0.8333, 0.1515], ["Ga", 0.5, 0.3333, 0.1515], ["Ga", 0.6667, 0.6667, 0.1515], ["Ga", 0.8333, 1.0, 0.1515], ["Ga", 0.6667, 0.1667, 0.1515], ["Ga", 0.8333, 0.5, 0.1515], ["Ga", 0.0, 0.8333, 0.1515], ["Ga", 1.0, 0.3333, 0.1515], ["N", 0.0, 0.5, 0.1639], ["N", 0.1667, 0.8333, 0.1639], ["N", 0.0, 0.0, 0.1639], ["N", 0.1667, 0.3333, 0.1639], ["N", 0.3333, 0.6667, 0.1639], ["N", 0.3333, 0.1667, 0.1639], ["N", 0.5, 0.5, 0.1639], ["N", 0.6667, 0.8333, 0.1639], ["N", 0.5, 0.0, 0.1639], ["N", 0.6667, 0.3333, 0.1639], ["N", 0.8333, 0.6667, 0.1639], ["N", 0.8333, 0.1667, 0.1639], ["Ga", 0.0, 0.5, 0.202], ["Ga", 0.1667, 0.8333, 0.202], ["Ga", 0.0, 0.0, 0.202], ["Ga", 0.1667, 0.3333, 0.202], ["Ga", 0.3333, 0.6667, 0.202], ["Ga", 0.3333, 0.1667, 0.202], ["Ga", 0.5, 0.5, 0.202], ["Ga", 0.6667, 0.8333, 0.202], ["Ga", 0.5, 0.0, 0.202], ["Ga", 0.6667, 0.3333, 0.202], ["Ga", 0.8333, 0.6667, 0.202], ["Ga", 0.8333, 0.1667, 0.202], ["N", 0.1667, 0.6667, 0.2144], ["N", 0.3333, 1.0, 0.2144], ["N", 0.1667, 0.1667, 0.2144], ["N", 0.3333, 0.5, 0.2144], ["N", 0.5, 0.8333, 0.2144], ["N", 0.5, 0.3333, 0.2144], ["N", 0.6667, 0.6667, 0.2144], ["N", 0.8333, 1.0, 0.2144], ["N", 0.6667, 0.1667, 0.2144], ["N", 0.8333, 0.5, 0.2144], ["N", 0.0, 0.8333, 0.2144], ["N", 1.0, 0.3333, 0.2144], ["H", 0.3333, 1.0, 0.2343], ["H", 0.1667, 0.1667, 0.2343], ["H", 0.3333, 0.5, 0.2343], ["H", 0.5, 0.8333, 0.2343], ["H", 0.6667, 0.6667, 0.2343], ["H", 0.6667, 0.1667, 0.2343], ["H", 0.8333, 0.5, 0.2343], ["H", 0.0, 0.8333, 0.2343], ["H", 1.0, 0.3333, 0.2343], ["O", 0.2365, 0.8567, 0.8795], ["Ge", 0.3303, 0.316, 0.5953], ["Ge", 0.2061, 0.4739, 0.7297], ["Ge", 0.8597, 0.6927, 0.8952], ["Ge", 0.0396, 0.6873, 0.5983], ["O", 0.4651, 0.9972, 0.58], ["O", 0.4768, 0.3327, 0.6915], ["O", 0.8575, 0.5365, 0.9037], ["Ge", 0.9764, 0.0685, 0.8036], ["O", 0.5912, 0.6089, 0.7108], ["O", 0.0564, 0.5387, 0.5833], ["Ba", 0.4138, 0.0981, 0.6703], ["O", 0.7115, 0.1724, 0.9198], ["O", 0.8605, 0.4045, 0.8292], ["Ge", 0.6672, 0.7729, 0.815], ["Ba", 0.0108, 0.4652, 0.6605], ["Ba", 0.7467, 0.3084, 0.8783], ["N", 0.3024, 0.1508, 0.5809], ["O", 0.0891, 0.3607, 0.7547], ["Ge", 0.9843, 0.8287, 0.9526], ["O", 0.1882, 0.5694, 0.7944], ["O", 0.837, 0.6744, 0.9638], ["O", 0.8333, 0.1757, 0.9658], ["O", 0.7002, 0.6781, 0.9039], ["N", 0.2769, 0.3747, 0.7164], ["Ba", 0.7343, 0.799, 0.6745], ["O", 0.8853, 0.6622, 0.5827], ["O", 0.4584, 0.4808, 0.964], ["O", 0.3589, 0.008, 0.7283], ["O", 0.3373, 0.626, 0.7476], ["N", 0.3719, 0.339, 0.629], ["Ge", 0.2024, 0.508, 0.5932], ["O", 0.2476, 0.5444, 0.626], ["Ba", 0.6733, 0.5125, 0.6164], ["O", 0.6789, 0.8652, 0.8447], ["N", 0.0671, 0.6935, 0.6317], ["O", 0.5621, 0.9486, 0.6679], ["O", 0.1753, 0.8438, 0.5807], ["Ge", 0.6814, 0.1695, 0.9528], ["Ge", 0.4363, 0.4681, 0.6964], ["Ba", 0.3621, 0.5597, 0.8659], ["O", 0.8869, 0.6526, 0.6757], ["Ge", 0.3281, 0.0148, 0.5945], ["Ba", 0.723, 0.7577, 0.7494], ["Ba", 0.5516, 0.9994, 0.8157], ["N", 0.4259, 0.5653, 0.6681], ["N", 0.9929, 0.2533, 0.8039], ["O", 0.7532, 0.2366, 0.6821], ["Ge", 0.0269, 0.7868, 0.656], ["O", 0.0875, 0.423, 0.8556], ["N", 0.4591, 0.1891, 0.8494], ["Ge", 0.9539, 0.3158, 0.8339], ["Ge", 0.3494, 0.7084, 0.7786], ["O", 0.6528, 0.3116, 0.5827], ["O", 0.1272, 0.5508, 0.7115], ["Ba", 0.487, 0.8381, 0.6156], ["N", 0.1796, 0.3395, 0.5831], ["N", 0.5036, 0.7067, 0.7924], ["O", 0.3369, 0.9872, 0.6266], ["O", 0.4839, 0.4626, 0.5807], ["Ba", 0.626, 0.4673, 0.9336], ["Ge", 0.8475, 0.0099, 0.8559], ["Ba", 0.6333, 0.8635, 0.9212], ["Ge", 0.7155, 0.1043, 0.6592], ["N", 0.3089, 0.6426, 0.9608], ["O", 0.4122, 0.7632, 0.8959], ["O", 0.8475, 0.0652, 0.6553], ["O", 0.2766, 0.4408, 0.9176], ["O", 0.8316, 0.399, 0.6233], ["N", 0.9953, 0.0361, 0.8371], ["Ge", 0.4133, 0.8915, 0.8724], ["Ba", 0.73, 0.4596, 0.7075], ["O", 0.9596, 0.8922, 0.6447], ["O", 0.8151, 0.155, 0.8488], ["O", 0.3382, 0.6592, 0.5791], ["O", 0.8638, 0.9574, 0.7134], ["O", 0.1678, 0.3311, 0.9655], ["Ge", 0.3017, 0.4343, 0.6459], ["Ba", 0.1264, 0.0041, 0.8771], ["O", 0.0776, 0.0739, 0.778], ["O", 0.135, 0.8265, 0.9634], ["O", 0.9921, 0.8258, 0.9184], ["O", 0.5321, 0.4581, 0.7672], ["Ba", 0.0894, 0.7666, 0.7283], ["N", 0.6356, 0.5941, 0.817], ["Ge", 0.1446, 0.3927, 0.7877], ["O", 0.9385, 0.7561, 0.8657], ["Ba", 0.9356, 0.0521, 0.6083], ["O", 0.7895, 0.9262, 0.7957], ["O", 0.6608, 0.1203, 0.6264], ["O", 0.8726, 0.0124, 0.8893], ["Ba", 0.4111, 0.7724, 0.7019], ["O", 0.5732, 0.1591, 0.7692], ["Ba", 0.0777, 0.106, 0.6819], ["Ge", 0.308, 0.4875, 0.9507], ["Ge", 0.7488, 0.2582, 0.6026], ["O", 0.5767, 0.942, 0.7378], ["O", 0.1586, 0.8859, 0.6796], ["Ba", 0.7429, 0.4406, 0.7854], ["O", 0.1322, 0.3179, 0.6573], ["N", 0.3492, 0.8688, 0.7777], ["O", 0.3642, 0.7781, 0.8429], ["O", 0.3026, 0.3936, 0.7963], ["Ba", 0.3183, 0.2158, 0.7533], ["Ba", 0.0041, 0.1992, 0.9287], ["Ba", 0.1837, 0.7, 0.9226], ["O", 0.8533, 0.6115, 0.748], ["Ba", 0.8215, 0.1369, 0.7308], ["O", 0.6942, 0.8605, 0.5858], ["Ba", 0.0954, 0.6757, 0.8389], ["Ge", 0.4653, 0.9963, 0.7528], ["N", 0.4313, 0.2404, 0.8661], ["Ge", 0.4885, 0.5295, 0.7932], ["O", 0.9921, 0.9846, 0.9627], ["O", 0.5312, 0.0168, 0.9631], ["O", 0.8377, 0.1992, 0.5825], ["O", 0.6746, 0.3159, 0.9649]]}, "definitions": "The barrier for holes is the channel's valence edge less the insulator's, and that for electrons is the insulator's conduction edge less the channel's. By our own rule, the glass's valence edge passes over one filled level for every 20 anions, which in oxides usually puts it 0.2 to 0.7 eV under the highest, and with nitrogen can put it further. Its conduction edge passes over up to as many empty levels that are spread over fewer than ten atoms.", "notes_on_the_results": {"why_null": "Most of this design's stacks have no gap, so charge can cross their interfaces and pin the line-up. The mean barriers are left null, as are those of each stack with no gap."}, "run_times": ["r²SCAN and HSE06 on the channel's crystal (4 atoms): 11 s on 16 vCPUs (Intel Xeon).", "melt, quench and vibrations of the glass with PET-MAD, 6 runs (104 atoms): 1,590 to 1,900 s each on 4 vCPUs (AMD EPYC).", "r²SCAN relaxation of the glass in the DFT code, 5 runs (104 atoms): 403 to 1,474 s each on 16 vCPUs (AMD EPYC, Intel Xeon).", "levels of the glass in the DFT code, once with HSE06 and twice with dielectric-dependent PBE0, 5 runs (104 atoms): 392 to 840 s each on 16 vCPUs (AMD EPYC, Intel Xeon).", "r²SCAN relaxation of the glass in the DFT code, with no result: 1,217 s on 16 vCPUs (Intel Xeon).", "melt and quench of the insulator on the channel with PET-MAD, 10 runs (285 atoms): 791 to 2,849 s each on 16 vCPUs (AMD EPYC, Intel Xeon).", "r²SCAN relaxation of the stack in the DFT code, 10 runs (375 atoms): 544 to 3,599 s each on 16 vCPUs (AMD EPYC, Intel Xeon)."]}